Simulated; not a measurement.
{"formula": "ZnTe", "space_group": "F-43m", "property": "point defect", "of": {"defect": "Sb on Te's site"}, "method": {"name": "HSE06 supercell at one k-point, with the atoms relaxed from where r²SCAN+rVV10 left them after a search in PBEsol, and corrected for its size", "program": "VASP 6.6.1, with our DFT code for the band gap and the permittivities, and pydefect 0.10.1 for the correction", "known_error": "Only two deep acceptors' levels were checked, which were 0.06 and 0.13 eV deeper than measured; it binds localised holes less deeply than our study in r²SCAN, by up to 2 eV in the widest gaps; those tests had no relaxation in the hybrid."}, "notes": ["Charges from +1 to −1 were calculated, in a supercell of 54 atoms whose images lie 12.9 Å apart. There, at one mean-value k-point, away from Γ, VASP relaxed seven defect structures with PBEsol, and then, with r²SCAN+rVV10, the best at each charge that the defect held. A relaxation stops, often at its first step in the second functional, once it is predicted to gain under 4 meV more in the first or 8 meV in the second, and that gain is counted. One that runs out of steps may have up to 50 meV left. The size correction (after Kumagai and Oba) uses a static permittivity of 10.3.", "Only the nearest neighbours are listed, so longer bonds may be left out.", "The remaining notes are on the crystal's structure and ground state.", "The gap in r²SCAN+rVV10 is typically 20 to 30% too narrow, by our tests.", "With spin–orbit coupling a gap in r²SCAN+rVV10 is usually too narrow, so it needn't be nearer the real one than the gap without."], "caution": "Some of these results are doubtful; see the notes after them.", "values": {"host_band_gap_eV": 2.32, "stable_charges": null, "transition_levels": [{"charges": "+1/0", "above_valence_band_eV": null, "below_conduction_band_eV": null}, {"charges": "0/-1", "above_valence_band_eV": 0.48, "below_conduction_band_eV": 1.84}], "capture_of_a_carrier": {"charge_before": 0, "captures": "electron", "zero_phonon_line_eV": 1.84, "relaxation_energy_eV": 0.2, "mean_phonon_energy_meV": 22, "huang_rhys_factor": 9.0, "classical_barrier_to_nonradiative_capture_eV": 3.4, "emission_peak_if_radiative_eV": 1.64, "emission_width_at_300_K_eV": 0.24}}, "structure": {"cell": {"a": 6.082}, "sites": [["Zn", "4a", 0, 0, 0], ["Te", "4c", 0.25, 0.25, 0.25]], "relaxed_in": "r²SCAN+rVV10", "starting_structure": "a measured one from the Crystallography Open Database"}, "ground_state": {"method": "r²SCAN+rVV10", "program": "our DFT code", "energy_above_hull_meV_per_atom": 0, "magnetic_order": "none"}, "notes_on_the_results": {"notes": ["VASP then relaxed the perfect cell and four of the defect's structures in HSE06, on the same lattice but without dispersion forces. The perfect cell's atoms hardly moved. The valence-band top is the perfect cell's highest level, moved by r²SCAN's step from its k-point to the true top, and the gap of 2.3 eV is HSE06's by our DFT code. These values leave out spin–orbit coupling, which narrows the ground state's gap by 0.28 eV.", "A carrier is widely spread in the hybrid. In so small a cell its exchange with itself and the size correction then make its level too deep, so that isn't settled.", "With r²SCAN+rVV10, VASP also ran the states that are stable or nearly so in a larger supercell, of 128 atoms whose images lie 17.2 Å apart, but at a charge of 0, a carrier that was held in the first cell didn't stay localised there. So they all keep the first cell's energies, of which that state's is less sure than usual.", "As the Fermi level rises through the gap, the defect's charge seems to go from +1 to 0, then −1. (+1/0) isn't settled, and came out 0.03 eV above the valence-band top and 2.30 eV below the conduction-band bottom. (0/−1) lies 0.48 eV above the valence-band top and 1.84 eV below the conduction-band bottom.", "Counting from the valence-band top, the study from r²SCAN+rVV10's energies, in the same gap, has (0/−1) at 0.53 eV. That study's energy at a charge of 0 isn't plain r²SCAN's, whose self-interaction tends to spread a carrier. The trapped hole's energy is taken from its orbital, as calculated in the same structure without that carrier. Not all of that study's levels are settled.", "At a charge of −1, it has 4 Zn at 2.54 Å, where Te had 4 Zn at 2.63 Å. At a charge of 0, with one unpaired electron and 54% of the atoms' spin on one Sb and two Te, it has 4 Zn at 2.55 to 2.63 Å, where Te had 4 Zn at 2.63 Å. At a charge of +1, it has 4 Zn at 2.55 to 2.67 Å, where Te had 4 Zn at 2.63 Å.", "The defect's own relaxation in HSE06 gained 0.02 eV at +1, 0.02 eV at 0 and 0.00 eV at −1. At a charge of +1 a carrier has a wide orbital, which in so small a cell gains up to 0.09 eV too much by exchange with itself, so it may be bound that much less. With self-interaction taken out, the study in r²SCAN traps a hole 0.53 eV from the valence-band top, at a charge of 0. Methods can differ by half an eV or more on such a carrier, even on one structure.", "At a charge of 0 the defect can capture an electron from the conduction-band bottom, which frees 1.84 eV. The atoms then move, by 2.1 amu^½ Å in mass-weighted distance, and give 0.20 eV to phonons, so the emission peaks at 1.64 eV. Of that relaxation, 0.06 eV is the correction for the cell's size, mostly for the ions' polarisation beyond it. The motion and its forces are only those within the cell. By the forces that set off that motion, the phonons' mean energy is 22 meV, and so the Huang–Rhys factor is 9.0. That makes the band 0.15 eV wide at half its height in the cold, and 0.24 eV at 300 K. The two states' parabolas cross 3.4 eV up, which is the classical barrier to capture without light. Any error in HSE06's gap passes into these energies. Stiff modes rule the phonons' mean energy, so the Huang–Rhys factor is a lower bound. In our one test, HSE06 put the emission of C in GaN 0.6 eV too low.", "No starting structure put a second hole into the first one's distortion, so a state with two may lie lower than any here, which would deepen its level or add one."]}, "run_times": {"this_property": ["Our DFT code, r²SCAN single point, 2 runs (2 atoms): 4 s (6×6×6 k-mesh) and 5 s (9×9×9 k-mesh) on 4 vCPUs (AMD EPYC).", "Our DFT code, r²SCAN single point with band energies, 3 runs (2 atoms): from 3 s (6×6×6 k-mesh, bands at 9 k-points) to 4 s (6×6×6 k-mesh, bands at 45 k-points) on 4 vCPUs (AMD EPYC), summing to 10 s.", "Our DFT code, HSE06 single point with band energies (2 atoms, 6×6×6 k-mesh, bands at 3 k-points): 14 s on 16 vCPUs (AMD EPYC).", "Our DFT code, r²SCAN DFPT Γ-point phonons, permittivity and Born charges with their ground state (2 atoms, 7×7×7 k-mesh, 7×7×7 k-mesh for the density and further k-points of its own for the field's response): 13 s on 4 vCPUs (AMD EPYC).", "pydefect, finite-size charge corrections, 16 runs: 2 to 3 s each on 4 vCPUs, summing to 40 s.", "Its runs, timed or not, include those on the perfect crystal, and the semilocal search for the defect's structures."]}}